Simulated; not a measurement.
{"formula": "Ti3VRu2", "space_group": "P4/mmm", "property": "orbital make-up of the electronic states", "method": {"name": "r²SCAN, with Löwdin's projections of the states", "program": "our DFT code", "known_error": "In our tests on 61 crystals, our DFT code and VASP agreed within 0.05 eV on a centre and 1 point on a share nine times in ten, but another choice of orbitals often changes a share by 10 to 60% of itself, and typically moves a centre by 0.1 eV, or by 0.3 for an early metal's d and 0.7 for a metal's p."}, "notes": ["Our DFT code projects the states on free atoms' orbitals, made orthogonal by Löwdin's method, and our own script averages over energy, so counts and shares are approximate.", "A shell's centre is the mean energy of the middle 80% of its filled states, over all its element's atoms, and its marks are the means around their 10% and 90% points. Its count includes its share of the bonds, so a formally empty shell has one too.", "Energies are from the Fermi level, and states are counted down to −12 eV, or −17 for Ti 3d and V 3d. A shell may have gaps between its marks, so its centre is a mean and needn't be a level. Weight in a distant band can pull a mark far out, and the centre too.", "Densities of states are of both spins, and are converged to about 5%, except beside narrow peaks and in dips. Those at the Fermi level are averaged over about 0.1 eV, so beside a steep edge they take in its tail.", "The rest of the states lies in shells that aren't named, such as most elements' outer s, or in no orbital, as between the atoms. Most metals' empty p shells aren't projected on, so their neighbours' counts and shares take in part of that weight.", "The remaining notes are on the crystal's structure and ground state.", "r²SCAN can give a metal moments that are too large, or that the real one lacks, and can choose the wrong order."], "values": {"filled_shells": {"Ti 3d": {"electrons_per_atom": 2.8, "centre_eV": -2.26, "lower_mark_eV": -4.2, "upper_mark_eV": -0.7}, "V 3d": {"electrons_per_atom": 3.9, "centre_eV": -1.69, "lower_mark_eV": -3.0, "upper_mark_eV": -0.8}, "Ru 4d": {"electrons_per_atom": 7.4, "centre_eV": -2.95, "lower_mark_eV": -4.4, "upper_mark_eV": -1.5}}, "states_at_the_fermi_level_per_eV_per_atom": 0.57, "mean_states_per_eV_per_atom_in_ranges_from_the_fermi_level": {"−1.5 to 0 eV": 0.77, "−0.3 to 0 eV": 0.36, "0 to 0.3 eV": 0.64, "0 to 1.5 eV": 1.11}, "shares_at_the_fermi_level_percent": {"Ti 3d": 56, "V 3d": 22, "Ru 4d": 9, "the rest": 13}, "states_at_the_fermi_level_per_eV_per_atom_of_its_element": {"Ti 3d": 0.64, "V 3d": 0.77, "Ru 4d": 0.15}}, "structure": {"cell": {"a": 3.088, "c": 9.367}, "sites": [["Ti", "1a", 0, 0, 0], ["Ti", "2g", 0, 0, 0.3245], ["V", "1d", 0.5, 0.5, 0.5], ["Ru", "2h", 0.5, 0.5, 0.1641]], "relaxed_in": "r²SCAN", "starting_structure": "a calculated one from the Alexandria database"}, "ground_state": {"method": "r²SCAN", "program": "our DFT code", "energy_above_hull_meV_per_atom": 0, "magnetic_order": "antiferromagnetic"}, "notes_on_the_results": {"notes": ["Within 1.5 eV of the Fermi level the density of states, per eV and atom and averaged over about 0.1 eV, is highest (1.93) at +1.10 eV. Within 1.5 eV of the Fermi level it is lowest (0.33) at −0.15 eV."]}, "run_times": {"this_property": ["Our DFT code, r²SCAN single point with density of states (12 atoms, 256 k-points, 1,575-point k-mesh for the density of states, spin-polarised): 27 s on 16 vCPUs (AMD EPYC)."]}}